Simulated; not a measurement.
{"property": "adsorption energy", "adsorbate": "SiH3(NMe2)", "adsorbate_name": "(dimethylamino)silane", "adsorbate_formula": "C2H9NSi", "surface": "bare NiSi(010), in the setting Pnma, whose b is the shortest axis", "series": ["Adsorption of the dimethylaminosilanes on bare NiSi(010), in the setting Pnma, whose b is the shortest axis, changing the number of amino groups", "Adsorption of the monoaminosilanes on bare NiSi(010), in the setting Pnma, whose b is the shortest axis, changing the amino group", "Adsorption of SiH3(NMe2) on bare silicides and aluminides, changing the compound"], "definition": "The energy of the slab with one adsorbate, less those of the relaxed clean slab and the free adsorbate, so that a negative one means binding. It has no zero-point, thermal or spin–orbit term.", "method": "Plane-wave PAW DFT, with a dipole correction and Gaussian smearing of 0.2 eV, extrapolated to none. r²SCAN+rVV10 relaxed the slabs at a cutoff of 570 eV with a shifted 2×2 mesh, and their energies are single points with a shifted 3×3 mesh. rev-vdW-DF2 and vdW-DF2 each relaxed the lowest structure and its references again, with no search of its own (so a looser form may be lower in it) and with the slab scaled to its own lattice, at 510 eV (570 for vdW-DF2). The free adsorbate is in a box, at Γ with 0.01 eV of smearing, relaxed from a conformer that the learned potential OrbMol chose. The DFT code's cutoffs are the middle of a smooth edge, and its single points have its search for lower electronic states. The slab's runs have no spin.", "slab": "The slab was cut from the bulk crystal, with 5 atomic layers. The lowest 2 are held at the bulk's places. Its cell has 40 Ni and 40 Si, and one adsorbate on one side, which is 0.89 per nm².", "search": "The learned potential PET-MAD with D3 and another learned potential proposed poses from 240 starts and 48 further moves. DFT took a few steps in 10 trials, and went on to relax 3. The search was for the whole molecule, and didn't look for its reactions, whose products may lie much lower. Starts were put in contact, so a barrier may lie between the gas and a structure here.", "known_errors": "This sort of face wasn't checked against measurements. On others r²SCAN+rVV10 mostly bound small adsorbates too strongly, with mean errors of 23% for atoms, radicals and CO on bare metals, 31% for other molecules there and 41% on bare conducting compounds. Against the RPA on its own structures, on Cu, Ru, Mo and TiN, r²SCAN+rVV10 bound molecules more strongly by 0.42 eV on average (44%, in 38 cases), and atoms and radicals by 0.45 eV (12%, in 17). rev-vdW-DF2 did so by 21% and 13%. In 70 random cases, two searches that were at least as thorough as this one differed by over 0.05 eV in five (by up to 1.2 eV, or about 50%), and in a sixth only one of them found a minimum with the molecule whole. So a lower structure is missed in a few per cent or more. In 25 cases, 1.3 to 2 times the area moved the energy by 0.02 eV on average (1%), and 0.19 at most. On ten metallic faces two more held layers moved CO's and O's energies by 0.06 eV on average (2%), and by 0.13 at most.", "notes": ["This five-layer slab takes a (1×2) distortion of up to 0.5 Å, which is calculated and not a measured one, and an adsorbate can change it.", "The energies here count from a higher, metastable form."], "doubts": ["Some of these results are doubtful; see the notes after them."], "adsorption_energy_eV": {"r²SCAN+rVV10": -2.26, "rev-vdW-DF2": -1.91, "vdW-DF2": -0.37}, "agreement": "The 3 functionals agree on the sign. They span 1.89 eV, or 84% of r²SCAN+rVV10's value.", "log10_of_the_desorption_rate_per_s": {"about": "Only an estimate, which takes the binding energy for the barrier. Its prefactor of 1e16 per second is assumed, and could be off by two or three powers of ten. Each 0.1 eV of error in the energy is about another, and r²SCAN+rVV10 mostly binds too strongly, so the true rate is probably higher, and may lie outside the range. A reaction may come first.", "150 °C": {"r²SCAN+rVV10": -11, "range_over_the_functionals": [-11, 12]}, "300 °C": {"r²SCAN+rVV10": -4, "range_over_the_functionals": [-4, 13]}}, "in_r²SCAN+rVV10": {"geometry": {"about": "A bond here is a distance within 0.4 Å of the sum of two covalent radii, or 0.3 Å with H.", "binding": "Its Si is bonded to 2 Ni of the surface; 2 of its H are each bonded to 1 Ni of the surface; its N is bonded to 1 Si of the surface.", "bonds_to_the_surface": {"adsorbate Si (which had bonds to 3 H and 1 N) to surface Ni": {"ang": [2.21, 2.27], "bond_index_ICOBI": [0.32, 0.29]}, "adsorbate H (which had bonds to 1 Si) to surface Ni": {"ang": [1.59, 1.59], "bond_index_ICOBI": [0.22, 0.19]}, "adsorbate N (which had bonds to 2 C and 1 Si) to surface Si": {"ang": [1.95], "bond_index_ICOBI": [0.58]}}, "height_of_its_lowest_N_over_the_outermost_Ni_and_Si_ang": 1.96, "its_most_changed_bonds_free_and_adsorbed_ang": {"Si–H": [[1.483, 1.706], [1.483, 1.675], [1.496, 1.486]], "Si–N": [[1.717, 1.873]], "C–N": [[1.45, 1.485], [1.45, 1.483]]}, "angles_free_and_adsorbed_deg": {"at its bonded N": [[112.9, 120.3, 120.3], [108.5, 114.3, 114.4]]}, "largest_move_in_the_slab_but_for_H_ang": {"Ni": 0.3}, "shortest_distance_to_its_periodic_images_ang": 5.99}, "parts_of_the_energy_eV": {"straining_the_slab": 0.48, "straining_the_adsorbate": 1.88, "between_its_periodic_images_without_the_slab": 0.0, "joining_the_two_in_those_shapes": -4.62}, "rVV10's_term_within_the_whole_eV": -0.51, "bader_charges_e": {"net_on_the_adsorbate's_atoms": -0.23, "at_its_closest_bonds_before_and_after": {"adsorbate Si (which had bonds to 3 H and 1 N)": [2.9, 2.3], "adsorbate H (which had bonds to 1 Si)": [-0.7, -0.5], "surface Ni": [-0.53, -0.46], "adsorbate N (which had bonds to 2 C and 1 Si)": [-1.54, -1.62]}}, "dipole_of_the_free_adsorbate_debye": 1.03, "work_function_clean_and_covered_eV": [4.81, 3.77], "d_band_centre_of_the_clean_site_from_the_fermi_level_eV": {"Ni": -1.97}, "other_relaxed_structures": [{"binding": "Its Si is bonded to 1 Ni and 1 Si of the surface; 1 of its H is bonded to 1 Ni of the surface; its N is bonded to 1 Si of the surface; 1 of its H is bonded to 1 Si of the surface.", "closest_bonds": ["adsorbate Si (which had bonds to 3 H and 1 N) to surface Ni, 2.27 Å", "adsorbate H (which had bonds to 1 Si) to surface Ni, 1.60 Å"], "energy_from_the_same_zero_eV": -1.98}, {"binding": "It is split into C2H8NSi (bonded to the surface's Ni and Si) and H (bonded to the surface's Si). Within the adsorbate 1 Si–H bond opened. Within the slab 1 Ni–Si bond opened.", "energy_from_the_same_zero_eV": -2.19}], "structure": {"about": "In Å, from the slab's nearest atom, with z along the outward normal.", "cell_ang": [[10.179, 0.0, 0.0], [0.0, 11.095, 0.0], [0.0, 0.0, 28.0]], "adsorbate": ["Si 1.31 0.03 1.78", "H -0.33 -0.35 1.51", "H 2.85 0.65 1.54", "H 1.16 0.44 3.20", "C 3.23 -1.98 2.31", "N 1.86 -1.76 1.77", "C 0.93 -2.69 2.46", "H 3.48 -3.04 2.23", "H 3.26 -1.67 3.36", "H 3.96 -1.40 1.74", "H 1.21 -3.72 2.22", "H 1.00 -2.53 3.54", "H -0.09 -2.51 2.12"], "nearest_atoms_of_the_slab": ["Ni 0.00 0.00 0.00", "Ni 2.50 0.79 0.00", "Si 1.62 -1.67 -0.16", "Ni 5.03 -0.08 -0.25", "Si 4.21 -4.24 -0.20", "Si 4.40 2.17 -0.25", "Si -0.92 -4.24 -0.16", "Ni -2.55 0.66 -0.29", "Si -0.83 2.23 -0.23", "Si 1.81 3.29 -0.16", "Ni 2.49 -5.62 -0.21", "Si -1.49 -0.91 -1.61", "Si 6.73 -1.51 -0.21", "Si 3.48 -0.95 -1.59", "Ni 0.04 -2.61 -1.55", "Ni 5.14 -2.57 -1.59", "Ni 2.59 -3.21 -1.59", "Si 0.93 0.88 -1.84", "Ni -0.03 -6.43 -0.24"]}}, "as_the_other_functionals_relaxed_it": {"rev-vdW-DF2": {"lattice_longer_by_percent": 0.9, "binding": "Its Si is bonded to 2 Ni of the surface; 2 of its H are each bonded to 1 Ni of the surface; its N is bonded to 1 Si of the surface. Within the slab 3 Ni–Si bonds formed.", "bond_from_its_Si_to_Ni_ang": 2.23, "clean_slab's_largest_move_from_r²SCAN+rVV10's_scaled_one_ang": 0.5}, "vdW-DF2": {"lattice_longer_by_percent": 4.0, "bond_from_its_Si_to_Ni_ang": 2.26, "clean_slab's_largest_move_from_r²SCAN+rVV10's_scaled_one_ang": 0.5}}, "orbital_levels_from_the_vacuum_eV": {"about": "An empty level within 1.2 eV of the vacuum is left out.", "r²SCAN+rVV10": {"free_adsorbate": {"highest_filled": -5.36}}}, "notes_on_the_results": {"doubts": ["In rev-vdW-DF2 an atom of the slab far from the adsorbate moved by 0.4 Å, so that value may depend on the size of the cell, and compare two forms of the slab."]}, "runs_below": "They are those on the slab with its adsorbate, and any that ran out of memory. The references' had like inputs, and are left out with their warnings. The first steps were stopped after six on purpose, which the DFT code can call a failure.", "run_times": ["relaxations with a learned potential, and not DFT (93 atoms): 37 s on one shared H100.", "search for poses with the learned potential PET-MAD-S 1.6.0 and D3 (93 atoms): 788 s on 16 vCPUs (Intel Xeon).", "r²SCAN+rVV10 first steps from several poses in the DFT code, 3 runs (93 atoms): 329 to 879 s each on 8 vCPUs (AMD EPYC).", "r²SCAN+rVV10 relaxation, 3 runs (93 atoms): 61 to 194 s each on 8 vCPUs (AMD EPYC).", "run in the DFT code that needed more memory: 391 s on 8 vCPUs (AMD EPYC).", "r²SCAN+rVV10 single point (93 atoms): 303 s on 16 vCPUs (AMD EPYC).", "r²SCAN+rVV10 single point, 2 runs (93 atoms): 286 to 364 s each on 8 vCPUs (AMD EPYC).", "rev-vdW-DF2 relaxation (93 atoms): 168 s on 8 vCPUs (AMD EPYC).", "rev-vdW-DF2 single point (93 atoms): 110 s on 8 vCPUs (Intel Xeon).", "vdW-DF2 relaxation (93 atoms): 294 s on 8 vCPUs (AMD EPYC).", "vdW-DF2 single point (93 atoms): 100 s on 8 vCPUs (AMD EPYC)."]}